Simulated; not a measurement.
{"molecule": "Ti(NH2)2(NMe2)", "what": "How diamido(dimethylamido)titanium ionises, takes up an electron and breaks into ions, in the gas", "formula": "C2H10N3Ti", "ligands": {"NH2": "amido", "NMe2": "dimethylamido"}, "about": "Each species is calculated as one molecule in vacuum, in its lowest form found. Molecules are chosen to fill series, and some have never been made.", "series": ["The ions of M(NH2)2(NMe2), in the gas", "The ions of Ti(NMe2)X2, in the gas", "The ions of Ti(NH2)2X, in the gas", "The ions of Ti(NH2)ₙ(NMe2), in the gas", "The ions of Ti(NH2)₃₋ₙ(NMe2)ₙ, in the gas", "The ions of Ti(NH2)2(NMe2)ₙ, in the gas", "Ions by the loss of NH2 from M(NH2)2(NMe2), in the gas", "Ions by the loss of X from Ti(NMe2)X2, in the gas", "Ions by the loss of NH2 from Ti(NH2)2X, in the gas", "Ions by the loss of NH2 from Ti(NH2)ₙ(NMe2), in the gas", "Ions by the loss of NH2 from Ti(NH2)₃₋ₙ(NMe2)ₙ, in the gas", "Ions by the loss of NH2 from Ti(NH2)2(NMe2)ₙ, in the gas", "Ions by the loss of NMe2 from M(NH2)2(NMe2), in the gas", "Ions by the loss of NMe2 from Ti(NMe2)X2, in the gas", "Ions by the loss of X from Ti(NH2)2X, in the gas", "Ions by the loss of NMe2 from Ti(NH2)ₙ(NMe2), in the gas", "Ions by the loss of NMe2 from Ti(NH2)₃₋ₙ(NMe2)ₙ, in the gas"], "method": {"program": "PySCF 2.15.1, with density fitting. Our own code converges most of its orbitals, by direct minimisation, moves the atoms, and does some of its sums in a faster order.", "structures": "Relaxed in ωB97X-D3(BJ) and def2-TZVP (def2-SVP on C and H past 12 atoms), with core potentials beyond Kr, and with diffuse s and p functions for an anion. Differences of its forces gave the harmonic vibrations. Hirshfeld's charges and spins rest on spherical, spin-restricted Hartree–Fock atoms in their ground configurations, with fractional fillings.", "search": "A neutral's shapes, conformers and spins were searched with the learned potential OrbMol-v2, and then with DFT. Each ion was relaxed in its likely spins, first in def2-SVP, from the neutral's structure, from forms that the potential proposed and, with up to 8 atoms, from stretched and bent ones. NMe2⁺ also started with a hydrogen moved on to the radical's N, O or S. An ion is given in the lowest form that any start reached, even if its bonds changed. Other isomers weren't searched for, and may lie lower.", "energies": "Differences of single points on those structures, with all electrons and scalar relativity (X2C), in x2c-TZVPPall with diffuse s, p and d functions (on H, x2c-TZVPall with a diffuse s). Each electronic state is the lowest found in ωB97X-D3(BJ), and the other methods start from it. Open shells are unrestricted, and so is a singlet where that was found to lower it. The main method is ωB97M-V, whose VV10 term is added after convergence, and B2GP-PLYP is a double hybrid. Each species has the spin that is lowest in ωB97M-V, unless all three other functionals put another lower. PBE0, and r²SCAN more so, tend to spread a hole or an extra electron too widely, which makes such ions too stable. An anion counts only if it holds its electron, in ωB97M-V and at its own structure, since the energy of one that doesn't depends on the basis.", "CCSD(T)": "On BHandHLYP's determinant of the same state, in x2c-QZVPPall with diffuse s to f functions (on H, x2c-TZVPPall with diffuse s and p). The empty orbitals are cut to the natural ones with fillings over about 10⁻⁴, and MP2 adds the rest. The valence is correlated, with the outer core of groups 1 to 12 and the filled d shell of groups 13 and 14. It isn't extrapolated to a complete basis.", "shared_terms": "Every method's value includes the same spin–orbit shift, from two-component X2C with Boettger's screening, in a split-valence basis, with 30% exact and 70% non-collinear Slater exchange, whose spin part is scaled where a transition metal's spin would otherwise change. In tests that scaling itself lowered a state by up to 0.14 eV (2% of an ionisation energy), and which states had it isn't recorded. The shift can also miss much of a degenerate level's lowering, which matters most in small radicals of heavy metals. Adiabatic values and thresholds are for 0 K, with the same unscaled zero-point energies. Vertical ones have none. An affinity is positive where the anion lies below the neutral.", "neutrals_whose_search_was_refined_in_PBE0-D3(BJ)_in_dft": ["Ti(NH2)2(NMe2)", "NH2", "NMe2"]}, "checks_against_measurements": ["On 24 measured vertical ionisation energies of transition metals' compounds (d⁰ and d¹⁰ halides and oxides, metallocenes and two carbonyls), ωB97M-V is off by a mean of 0.22 eV (2.3%), which passes the limit of 5% that was set beforehand, as do its trends. It had no case like this one, so this counts as unchecked.", "On 23 measured adiabatic ionisation energies of transition metals' compounds (small oxides, carbonyls, Cp compounds and three monofluorides), ωB97M-V is off by a mean of 0.22 eV (2.9%), which passes the limit of 5% that was set beforehand, as do its trends. It had no case like this one, so this counts as unchecked.", "On 36 measured adiabatic electron affinities of transition metals' compounds (mostly oxides and carbonyls, with only two halides), ωB97M-V is off by a mean of 0.20 eV (9.8%), which passes the limit of 12% that was set beforehand, as do its trends. It had no case like this one, so this counts as unchecked.", "On 14 measured vertical detachment energies (two thirds of them of metal halides' closed-shell anions), ωB97M-V is off by a mean of 0.13 eV (2.7%), but that is too few to judge. It gave no value for 1 more. Its mean signed error is -2.0%, and its largest is 0.22 eV. Its differences between related molecules are 17% off, and 5 of the 5 that are clearly not zero have the right sign. The other methods' mean errors are PBE0-D3(BJ) 11.1% on 14, r²SCAN-D4 15.0% on 14, B2GP-PLYP-D3(BJ) 5.4% on 14, CCSD(T) 1.2% on 14.", "On 16 measured thresholds of dissociative ionisation (of halomethanes, three hydrides and three carbonyls), ωB97M-V is off by a mean of 0.25 eV (2.1%), which passes the limit of 3% that was set beforehand, as do its trends. It had no case like this one, so this counts as unchecked.", "Vertical affinities and the other thresholds have no check of their own."], "check_of_the_search": "120 of these molecules, of up to 25 atoms, were drawn at random and calculated again from other starts, with twice the search. Of 63 main-group ones, 59 kept their ionisation energies and adiabatic affinity within 0.05 eV (about 0.5% of an ionisation energy), and in 1 a value changed by over 0.2 eV or only one search found the ion. Of 57 with a transition metal, 54 kept their ionisation energies and adiabatic affinity within 0.05 eV (about 0.5% of an ionisation energy), and in none a value changed by over 0.2 eV or only one search found the ion.", "check_in_a_second_code": "Psi4 1.11 repeated ωB97M-V's single points for 56 small molecules drawn at random, from its own first guess and with no search for the electronic state. Of 99 adiabatic ionisation energies and affinities, 88 agree within 0.02 eV (about 0.2% of an ionisation energy, or 1% of an affinity), and 9 differ by over 0.1 eV. In 8 of those Psi4's total energies are the higher, as they would be if it stopped in a higher state. The median difference is 0.3 meV. ", "doubts": ["Some of these results are doubtful; see the notes after them."], "ionisation": {"vertical_ionisation_energy": {"eV": {"ωB97M-V": 6.34, "PBE0-D3(BJ)": 6.19, "r²SCAN-D4": 5.95, "B2GP-PLYP-D3(BJ)": 5.93, "CCSD(T)": 6.08}, "agreement": "They agree on its sign, and span 0.41 eV (6% of ωB97M-V's).", "of_which_eV": {"spin–orbit": 0.0}}, "adiabatic_ionisation_energy": {"eV": {"ωB97M-V": 6.17, "PBE0-D3(BJ)": 6.04, "r²SCAN-D4": 5.87, "B2GP-PLYP-D3(BJ)": 5.86, "CCSD(T)": 6.01}, "agreement": "They agree on its sign, and span 0.31 eV (5% of ωB97M-V's).", "of_which_eV": {"zero-point": 0.08, "spin–orbit": 0.0}}, "the_ion's_relaxation_from_the_neutral's_structure_in_ωB97M-V_eV": -0.25, "the_orbital_that_is_emptied_in_ωB97M-V": {"percent_on": {"Ti 3d": 78, "Ti 4s": 16}, "rms_radius_Å": 1.2, "without_that_electron_it_is_a": "singlet"}}, "attachment": {"adiabatic_electron_affinity": {"eV": {"ωB97M-V": -0.08, "PBE0-D3(BJ)": -0.17, "r²SCAN-D4": -0.11, "B2GP-PLYP-D3(BJ)": -0.2, "CCSD(T)": -0.05}, "agreement": "They leave its sign open, as one is within 0.05 eV of zero, and span 0.15 eV (188% of ωB97M-V's).", "of_which_eV": {"zero-point": 0.09, "spin–orbit": 0.0}}, "anion's_vertical_detachment_energy": {"eV": {"ωB97M-V": 0.25, "PBE0-D3(BJ)": 0.19, "r²SCAN-D4": 0.25, "B2GP-PLYP-D3(BJ)": 0.12, "CCSD(T)": 0.29}, "agreement": "They agree on its sign, and span 0.17 eV (68% of ωB97M-V's).", "of_which_eV": {"spin–orbit": 0.0}}, "the_extra_electron's_orbital_in_the_relaxed_anion_in_ωB97M-V": {"percent_on": {"Ti 3d": 71, "Ti 4s": 23, "beyond the free atoms' filled and partly filled shells": 4}, "rms_radius_Å": 1.8, "note": "One of the two states is a broken-symmetry singlet, which can make this orbital too local.", "without_that_electron_it_is_a": "doublet"}, "notes": ["At the neutral's structure, Ti(NH2)2(NMe2)⁻ isn't bound in these calculations, so no vertical affinity is given.", "In ωB97M-V the anion lies above the neutral and a free electron, so it's at best metastable."]}, "breaking": {"a_threshold_is": "The least energy that an electron has to bring, for two parts at rest in their lowest forms. An ion can appear later than that, since no barrier or rate of breaking is calculated, and attachment happens only at the molecule's resonances, which aren't calculated either. A negative threshold means that the step gives out energy. To break a bond into neutrals or an ion pair, an electron usually has to excite the molecule first, which can take several eV more than the energy given. Only the breaks that are listed were calculated, and another, such as one within a ligand or the loss of H2 or HX, may need less.", "breaks": [{"parts": [{"species": "Ti(NH2)(NMe2)", "name": "amido(dimethylamido)titanium", "spins": {"Ti(NH2)(NMe2)": "triplet", "Ti(NH2)(NMe2)⁺": "doublet", "Ti(NH2)(NMe2)⁻": "doublet"}, "in_ωB97M-V_eV": {"adiabatic ionisation energy": 5.99, "adiabatic electron affinity": 0.4}}, {"species": "NH2", "name": "amino radical", "spins": {"NH2": "doublet", "NH2⁺": "triplet", "NH2⁻": "singlet"}, "in_ωB97M-V_eV": {"adiabatic ionisation energy": 11.11, "adiabatic electron affinity": 0.67}}], "thresholds": [{"bond dissociation energy at 0 K": "Ti(NH2)2(NMe2) → Ti(NH2)(NMe2) + NH2", "eV": {"ωB97M-V": 4.1, "PBE0-D3(BJ)": 3.99, "r²SCAN-D4": 3.99, "B2GP-PLYP-D3(BJ)": 4.12, "CCSD(T)": 4.26}, "agreement": "They agree on its sign, and span 0.27 eV (7% of ωB97M-V's).", "of_which_eV": {"zero-point": -0.17, "spin–orbit": 0.0}}, {"dissociative ionisation": "e⁻ + Ti(NH2)2(NMe2) → Ti(NH2)(NMe2)⁺ + NH2 + 2 e⁻", "eV": {"ωB97M-V": 10.09, "PBE0-D3(BJ)": 9.99, "r²SCAN-D4": 10.03, "B2GP-PLYP-D3(BJ)": 10.08, "CCSD(T)": 10.3}, "agreement": "They agree on its sign, and span 0.31 eV (3% of ωB97M-V's).", "of_which_eV": {"zero-point": -0.11, "spin–orbit": 0.0}, "dissociation_energy_of_Ti(NH2)2(NMe2)⁺_into_these_in_ωB97M-V_eV": 3.92}, {"dissociative ionisation": "e⁻ + Ti(NH2)2(NMe2) → Ti(NH2)(NMe2) + NH2⁺ + 2 e⁻", "eV": {"ωB97M-V": 15.21, "PBE0-D3(BJ)": 15.08, "r²SCAN-D4": 15.07, "B2GP-PLYP-D3(BJ)": 15.2, "CCSD(T)": 15.39}, "agreement": "They agree on its sign, and span 0.32 eV (2% of ωB97M-V's).", "of_which_eV": {"zero-point": -0.23, "spin–orbit": 0.0}, "dissociation_energy_of_Ti(NH2)2(NMe2)⁺_into_these_in_ωB97M-V_eV": 9.04}, {"dissociative attachment": "e⁻ + Ti(NH2)2(NMe2) → Ti(NH2)(NMe2)⁻ + NH2", "eV": {"ωB97M-V": 3.71, "PBE0-D3(BJ)": 3.71, "r²SCAN-D4": 3.77, "B2GP-PLYP-D3(BJ)": 3.89, "CCSD(T)": 3.79}, "agreement": "They agree on its sign, and span 0.18 eV (5% of ωB97M-V's).", "of_which_eV": {"zero-point": -0.2, "spin–orbit": 0.0}, "dissociation_energy_of_Ti(NH2)2(NMe2)⁻_into_these_in_ωB97M-V_eV": 3.63}, {"dissociative attachment": "e⁻ + Ti(NH2)2(NMe2) → Ti(NH2)(NMe2) + NH2⁻", "eV": {"ωB97M-V": 3.43, "PBE0-D3(BJ)": 3.44, "r²SCAN-D4": 3.45, "B2GP-PLYP-D3(BJ)": 3.47, "CCSD(T)": 3.54}, "agreement": "They agree on its sign, and span 0.11 eV (3% of ωB97M-V's).", "of_which_eV": {"zero-point": -0.18, "spin–orbit": 0.0}, "dissociation_energy_of_Ti(NH2)2(NMe2)⁻_into_these_in_ωB97M-V_eV": 3.36}, {"ion pair": "e⁻ + Ti(NH2)2(NMe2) → Ti(NH2)(NMe2)⁺ + NH2⁻ + e⁻", "eV": {"ωB97M-V": 9.42, "PBE0-D3(BJ)": 9.45, "r²SCAN-D4": 9.5, "B2GP-PLYP-D3(BJ)": 9.43, "CCSD(T)": 9.57}, "agreement": "They agree on its sign, and span 0.15 eV (2% of ωB97M-V's).", "of_which_eV": {"zero-point": -0.12, "spin–orbit": 0.0}}]}, {"parts": [{"species": "Ti(NH2)2", "name": "diamidotitanium", "spins": {"Ti(NH2)2": "triplet", "Ti(NH2)2⁺": "doublet", "Ti(NH2)2⁻": "doublet"}, "in_ωB97M-V_eV": {"adiabatic ionisation energy": 6.32, "adiabatic electron affinity": 0.42}}, {"species": "NMe2", "name": "dimethylaminyl radical", "spins": {"NMe2": "doublet", "NMe2⁺": "singlet", "NMe2⁻": "singlet"}, "in_ωB97M-V_eV": {"adiabatic ionisation energy, to NMe2⁺ (rearranged)": 5.76, "adiabatic electron affinity": 0.47}, "notes": ["NMe2⁺ has 1 stretched or broken C–H bond (1.97 Å) and 1 new N–H contact at a bonding distance (1.02 Å).", "In the search's def2-SVP, the lowest form with the neutral's bonds is a triplet 3.2 eV higher, which may not be a minimum."]}], "thresholds": [{"bond dissociation energy at 0 K": "Ti(NH2)2(NMe2) → Ti(NH2)2 + NMe2", "eV": {"ωB97M-V": 3.54, "PBE0-D3(BJ)": 3.49, "r²SCAN-D4": 3.51, "B2GP-PLYP-D3(BJ)": 3.67, "CCSD(T)": 3.86}, "agreement": "They agree on its sign, and span 0.37 eV (10% of ωB97M-V's).", "of_which_eV": {"zero-point": -0.12, "spin–orbit": 0.0}}, {"dissociative ionisation": "e⁻ + Ti(NH2)2(NMe2) → Ti(NH2)2⁺ + NMe2 + 2 e⁻", "eV": {"ωB97M-V": 9.86, "PBE0-D3(BJ)": 9.83, "r²SCAN-D4": 9.87, "B2GP-PLYP-D3(BJ)": 10.01, "CCSD(T)": 10.25}, "agreement": "They agree on its sign, and span 0.42 eV (4% of ωB97M-V's).", "of_which_eV": {"zero-point": -0.07, "spin–orbit": 0.0}, "dissociation_energy_of_Ti(NH2)2(NMe2)⁺_into_these_in_ωB97M-V_eV": 3.69}, {"dissociative ionisation": "e⁻ + Ti(NH2)2(NMe2) → Ti(NH2)2 + NMe2⁺ (rearranged) + 2 e⁻", "eV": {"ωB97M-V": 9.29, "PBE0-D3(BJ)": 9.38, "r²SCAN-D4": 9.5, "B2GP-PLYP-D3(BJ)": 9.4, "CCSD(T)": 9.59}, "agreement": "They agree on its sign, and span 0.30 eV (3% of ωB97M-V's).", "of_which_eV": {"zero-point": 0.03, "spin–orbit": 0.0}, "dissociation_energy_of_Ti(NH2)2(NMe2)⁺_into_these_in_ωB97M-V_eV": 3.13}, {"dissociative attachment": "e⁻ + Ti(NH2)2(NMe2) → Ti(NH2)2⁻ + NMe2", "eV": {"ωB97M-V": 3.11, "PBE0-D3(BJ)": 3.17, "r²SCAN-D4": 3.24, "B2GP-PLYP-D3(BJ)": 3.37, "CCSD(T)": 3.33}, "agreement": "They agree on its sign, and span 0.26 eV (8% of ωB97M-V's).", "of_which_eV": {"zero-point": -0.16, "spin–orbit": 0.0}, "dissociation_energy_of_Ti(NH2)2(NMe2)⁻_into_these_in_ωB97M-V_eV": 3.04}, {"dissociative attachment": "e⁻ + Ti(NH2)2(NMe2) → Ti(NH2)2 + NMe2⁻", "eV": {"ωB97M-V": 3.07, "PBE0-D3(BJ)": 3.09, "r²SCAN-D4": 3.11, "B2GP-PLYP-D3(BJ)": 3.2, "CCSD(T)": 3.35}, "agreement": "They agree on its sign, and span 0.28 eV (9% of ωB97M-V's).", "of_which_eV": {"zero-point": -0.19, "spin–orbit": 0.0}, "dissociation_energy_of_Ti(NH2)2(NMe2)⁻_into_these_in_ωB97M-V_eV": 3.0}, {"ion pair": "e⁻ + Ti(NH2)2(NMe2) → Ti(NH2)2⁻ + NMe2⁺ (rearranged) + e⁻", "eV": {"ωB97M-V": 8.87, "PBE0-D3(BJ)": 9.05, "r²SCAN-D4": 9.23, "B2GP-PLYP-D3(BJ)": 9.1, "CCSD(T)": 9.06}, "agreement": "They agree on its sign, and span 0.36 eV (4% of ωB97M-V's).", "of_which_eV": {"zero-point": -0.01, "spin–orbit": 0.0}}]}], "notes": ["In ωB97M-V the lowest dissociative ionisation here is e⁻ + Ti(NH2)2(NMe2) → Ti(NH2)2 + NMe2⁺ (rearranged) + 2 e⁻, at 9.29 eV. It's the lowest in the other methods too.", "Of the thresholds given, the lowest whose ion keeps its own bonds is e⁻ + Ti(NH2)2(NMe2) → Ti(NH2)2⁺ + NMe2 + 2 e⁻, at 9.86 eV.", "In ωB97M-V the lowest dissociative attachment here is e⁻ + Ti(NH2)2(NMe2) → Ti(NH2)2 + NMe2⁻, at 3.07 eV. Another is lower in CCSD(T)."]}, "structures": [{"species": "Ti(NH2)2(NMe2)", "spin": "doublet", "⟨S²⟩_in_ωB97M-V": 0.75, "in_ωB97X-D3(BJ)": {"parts": [{"part": "Ti", "count": 1, "Hirshfeld_charge_e": 0.49, "Hirshfeld_spin": 0.99}, {"part": "NH2", "count": 2, "distances_Å": {"Ti–N": 1.921}, "Hirshfeld_charge_e": -0.19, "Hirshfeld_spin": 0.0}, {"part": "NMe2", "count": 1, "distances_Å": {"Ti–N": 1.898}, "Hirshfeld_charge_e": -0.11, "Hirshfeld_spin": 0.0}], "angles_degrees": {"N–Ti–N": [119, 120]}, "zero_point_energy_eV": 3.542, "atoms_Å": "Ti 0.000 0.000 0.000; N -0.139 -1.400 1.308; H 0.602 -2.049 1.542; H -0.944 -1.623 1.879; N 1.658 0.247 -0.937; H 1.863 0.944 -1.642; H 2.489 -0.316 -0.801; C -2.764 0.991 0.301; N -1.485 1.124 -0.365; C -1.446 2.195 -1.339; H -3.580 0.775 -0.416; H -3.037 1.910 0.855; H -2.735 0.162 1.028; H -1.647 3.181 -0.875; H -0.452 2.249 -1.813; H -2.191 2.045 -2.145"}}, {"species": "Ti(NH2)2(NMe2)⁺", "spin": "singlet", "spins_relaxed": ["singlet", "triplet"], "starts_relaxed": {"by the learned potential": 34, "by DFT": 3}, "in_ωB97X-D3(BJ)": {"parts": [{"part": "Ti", "count": 1, "Hirshfeld_charge_e": 0.83}, {"part": "NH2", "count": 2, "distances_Å": {"Ti–N": 1.845}, "Hirshfeld_charge_e": -0.01}, {"part": "NMe2", "count": 1, "distances_Å": {"Ti–N": 1.812}, "Hirshfeld_charge_e": 0.18}], "angles_degrees": {"N–Ti–N": [118, 121]}, "zero_point_energy_eV": 3.622, "atoms_Å": "Ti 0.000 0.000 0.000; N -0.124 -1.348 1.253; H 0.642 -1.978 1.482; H -0.932 -1.592 1.818; N 1.603 0.235 -0.883; H 1.821 0.925 -1.596; H 2.427 -0.337 -0.712; C -2.701 0.930 0.336; N -1.418 1.073 -0.351; C -1.358 2.144 -1.345; H -3.502 0.713 -0.389; H -2.950 1.857 0.878; H -2.662 0.105 1.064; H -1.553 3.119 -0.870; H -0.362 2.182 -1.814; H -2.106 1.974 -2.136"}}, {"species": "Ti(NH2)2(NMe2)⁻", "spin": "singlet", "⟨S²⟩_in_ωB97M-V": 0.36, "spins_relaxed": ["singlet", "triplet"], "electronic_energies_of_other_low_spins_over_this_one_eV": {"triplet": {"ωB97M-V": 0.01, "PBE0-D3(BJ)": -0.1, "r²SCAN-D4": 0.06, "B2GP-PLYP-D3(BJ)": -0.08}}, "starts_relaxed": {"by the learned potential": 60, "by DFT": 4}, "in_ωB97X-D3(BJ)": {"parts": [{"part": "Ti", "count": 1, "Hirshfeld_charge_e": 0.1, "Hirshfeld_spin": 0.0}, {"part": "NH2", "count": 2, "distances_Å": {"Ti–N": 1.997}, "Hirshfeld_charge_e": -0.35, "Hirshfeld_spin": 0.0}, {"part": "NMe2", "count": 1, "distances_Å": {"Ti–N": 1.984}, "Hirshfeld_charge_e": -0.41, "Hirshfeld_spin": 0.0}], "angles_degrees": {"N–Ti–N": [117, 125]}, "zero_point_energy_eV": 3.45, "atoms_Å": "Ti 0.000 0.000 0.000; N 0.785 -1.750 0.555; H 1.091 -2.473 -0.086; H 0.643 -2.177 1.463; N -1.884 0.275 -0.603; H -2.224 0.056 -1.533; H -2.684 0.334 0.016; C 0.767 2.918 -0.316; N 1.185 1.591 0.050; C 2.565 1.556 0.453; H 0.873 3.646 0.524; H -0.292 2.916 -0.621; H 1.360 3.333 -1.166; H 2.769 2.210 1.335; H 3.255 1.898 -0.355; H 2.858 0.529 0.727"}}], "notes_on_the_results": {"doubts": ["ωB97M-V is 0.39 eV from CCSD(T) for e⁻ + Ti(NH2)2(NMe2) → Ti(NH2)2⁺ + NMe2 + 2 e⁻, so the main value is unsure.", "The methods disagree on the spin of Ti(NH2)2(NMe2)⁻: the triplet is lower in PBE0-D3(BJ) and B2GP-PLYP-D3(BJ), by up to 0.10 eV. The relaxed Ti(NH2)2(NMe2)⁻ is taken as the singlet in every method.", "In ωB97M-V, Ti(NH2)2(NMe2)⁻ is a mixture of spins (⟨S²⟩ is 0.36, against 0.00 for a pure singlet), and no energy is corrected for that.", "Ti(NH2)(NMe2) keeps 1 imaginary mode, of up to 124i cm⁻¹, which pushing the atoms that way didn't remove.", "In the reference determinant of CCSD(T), Ti(NH2)(NMe2)⁻ is a mixture of spins (⟨S²⟩ is 1.21, against 0.75 for a pure doublet), which makes CCSD(T) and B2GP-PLYP-D3(BJ) less sure.", "In the reference determinant of CCSD(T), Ti(NH2)2⁻ is a mixture of spins (⟨S²⟩ is 1.18, against 0.75 for a pure doublet), which makes CCSD(T) and B2GP-PLYP-D3(BJ) less sure."]}, "run_times": ["ωB97X-D3(BJ) relaxations of a neutral species, with its vibrations, and its single points in four functionals and with spin–orbit coupling, and its ions at that structure, its Hartree–Fock orbitals and its dipole in small fields, in PySCF (16 atoms): 1,159 s on 8 vCPUs (AMD EPYC).", "CCSD(T) in a quadruple-zeta basis, in PySCF, 11 runs (13 to 16 atoms): 605 to 7,874 s each on 16 vCPUs (AMD EPYC).", "search over the ions' shapes, conformers and spins, with the learned potential OrbMol-v2, 5 runs (3 to 16 atoms): 16 to 125 s each on 4 vCPUs (AMD EPYC).", "ωB97X-D3(BJ) relaxations of a cation, with its vibrations, and its single points in four functionals and with spin–orbit coupling, in PySCF (16 atoms): 544 s on 8 vCPUs (Intel Xeon).", "ωB97X-D3(BJ) relaxations of an anion, with its vibrations, and its single points in four functionals and with spin–orbit coupling, in PySCF (16 atoms): 1,688 s on 8 vCPUs (AMD EPYC).", "search over shapes, conformers and spins, with the learned potential OrbMol-v2, 2 runs (7 to 13 atoms): 27 to 68 s each on 4 vCPUs (AMD EPYC, Intel Xeon).", "ωB97X-D3(BJ) relaxations of a neutral species, with its vibrations, and its single points in four functionals and with spin–orbit coupling, and its ions at that structure, its Hartree–Fock orbitals and its dipole in small fields, in PySCF, 4 runs (3 to 13 atoms): 36 to 3,448 s each on 4 vCPUs (AMD EPYC, Intel Xeon).", "ωB97X-D3(BJ) relaxations of a cation, with its vibrations, and its single points in four functionals and with spin–orbit coupling, in PySCF, 4 runs (3 to 13 atoms): 22 to 601 s each on 4 vCPUs (AMD EPYC, Intel Xeon).", "ωB97X-D3(BJ) relaxations of an anion, with its vibrations, and its single points in four functionals and with spin–orbit coupling, in PySCF, 4 runs (3 to 13 atoms): 26 to 2,045 s each on 4 vCPUs (AMD EPYC).", "CCSD(T) in a quadruple-zeta basis, in PySCF, 6 runs (3 to 9 atoms): 9 to 250 s each on 4 vCPUs (AMD EPYC, Intel Xeon).", "CCSD(T) in a quadruple-zeta basis, in PySCF, 3 runs (7 atoms): 166 to 970 s each on 8 vCPUs (AMD EPYC).", "a repeat of two charges' ωB97M-V single points, for the orbital between them, in PySCF (16 atoms): 223 s on 8 vCPUs (Intel Xeon)."]}